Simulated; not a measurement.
{"formula": "SmOF", "space_group": "R-3m", "property": "Seebeck coefficient against doping and temperature", "of": {"carriers": "electrons"}, "method": {"name": "Boltzmann equation at a constant relaxation time, on HSE06's bands without spin–orbit coupling, as our own script fitted them to its levels and r²SCAN's", "program": "Our DFT code and BoltzTraP2 26.3.1", "known_error": "In our only tests with gaps over 1 eV in r²SCAN, on three oxides and TiCoSb, whose gaps reach 2.2 eV, it fell short of all 14 measured coefficients, typically by a third. Those tests were with spin–orbit coupling."}, "notes": ["BoltzTraP2 interpolated the bands from 113 k-points that symmetry leaves distinct, and misses further points near the edges by about 1 meV.", "Each mass is that of one parabolic band with as many electrons and the same conductivity or Seebeck coefficient.", "While one sign of carrier conducts, the coefficient depends on how the relaxation time changes with energy, and not on its length. The second set of values has scattering in proportion to the density of states, which in doped crystals missed measurements by more, nearly always falling short, and sometimes had the wrong sign.", "The highest power factor is sought among the dopings of 10¹⁷ to 10²¹ per cm³ that give the coefficient the carriers' own sign, and leave the Fermi level within 0.5 eV of the gap.", "Doping only moves the Fermi level in the static crystal's bands, which is crude at 10²¹ per cm³. Phonon drag and polarons are left out, and whether the crystal can be so doped or so heated isn't calculated.", "The remaining notes are on the crystal's structure and ground state.", "Sm is calculated as trivalent, with its 4f electrons held in the core, so their moment and levels are left out. Its PAW file is pslibrary's, regenerated with an added f projector that was set by agreement with VASP.", "Sm's empty 4f level may really lie below the conduction band, and narrow the gap.", "The gap in r²SCAN is usually too narrow, unless a real 4f level lies inside it."], "caution": "Some of these results are doubtful; see the notes after them.", "values": {"net_doping_per_cm3": [1e+18, 1e+19, 1e+20, 1e+21], "seebeck_coefficient_microvolt_per_K": {"300 K": [-650, -452, -254, -70], "600 K": [-709, -511, -312, -118], "900 K": [-743, -544, -346, -149]}, "seebeck_coefficient_with_scattering_by_density_of_states_microvolt_per_K": {"300 K": [-644, -446, -248, -64], "600 K": [-700, -502, -304, -107], "900 K": [-730, -531, -333, -133]}, "seebeck_coefficient_by_axis_microvolt_per_K": {"a": {"300 K": [-650, -452, -254, -70], "600 K": [-709, -511, -312, -118], "900 K": [-743, -544, -346, -149]}, "c": {"300 K": [-664, -465, -268, -92], "600 K": [-746, -549, -351, -167], "900 K": [-817, -619, -422, -237]}}, "conductivity_over_relaxation_time_1e18_per_ohm_m_s": {"300 K": [0.024, 0.24, 2.3, 22], "600 K": [0.022, 0.22, 2.2, 21], "900 K": [0.021, 0.21, 2.1, 20]}, "conductivity_over_relaxation_time_by_axis_1e18_per_ohm_m_s": {"a": {"300 K": [0.035, 0.35, 3.5, 33], "600 K": [0.034, 0.34, 3.3, 32], "900 K": [0.032, 0.32, 3.2, 30]}, "c": {"300 K": [0.00019, 0.0019, 0.019, 0.22], "600 K": [0.00022, 0.0022, 0.022, 0.25], "900 K": [0.00027, 0.0027, 0.027, 0.31]}}, "fermi_level_above_the_conduction_band_bottom_eV": {"300 K": [-0.14, -0.08, -0.02, 0.1], "600 K": [-0.33, -0.21, -0.08, 0.08], "900 K": [-0.52, -0.34, -0.16, 0.06]}, "conductivity_mass_in_electron_masses": {"300 K": [1.2, 1.2, 1.2, 1.3], "600 K": [1.3, 1.3, 1.3, 1.3], "900 K": [1.3, 1.3, 1.3, 1.4]}, "seebeck_mass_in_electron_masses": {"300 K": [3.4, 3.4, 3.2, 2.4], "600 K": [2.7, 2.7, 2.6, 2.2], "900 K": [2.3, 2.3, 2.3, 2.0]}, "highest_power_factor_over_relaxation_time_1e10_W_per_m_K2_s": {"300 K": 18, "600 K": 34, "900 K": 46}, "doping_at_that_power_factor_per_cm3": {"300 K": 3e+20, "600 K": 5e+20, "900 K": 7e+20}, "seebeck_coefficient_at_that_power_factor_microvolt_per_K": {"300 K": -169, "600 K": -172, "900 K": -175}, "gap_of_these_bands_eV": 6.24}, "structure": {"cell": {"a": 3.898, "c": 19.401}, "sites": [["Sm", "6c", 0, 0, 0.2419], ["O", "6c", 0, 0, 0.1215], ["F", "6c", 0, 0, 0.3697]], "relaxed_in": "r²SCAN", "starting_structure": "a calculated one from the Materials Project"}, "ground_state": {"method": "r²SCAN", "program": "our DFT code", "energy_above_hull_meV_per_atom": 0, "magnetic_order_without_4f_moments": "none"}, "notes_on_the_results": {"notes": ["The bands are r²SCAN's, corrected by a fit to HSE06's own levels at 58 k-points. Near the edges the fit misses a point that is left out of it by about 2 meV, on average.", "The bands have a gap of 6.24 eV, against a gap of 5.15 eV in r²SCAN. The 4f electrons of Sm are held in the core. That leaves out their moments, which would scatter the carriers, and their levels, which may lie in the gap and trap them.", "Within 0.3 eV of their bottom, the conduction bands have minima at a point near k = (0.33, 0.34, 0.13) (2 valleys). Here k is in the reciprocal axes of the conventional cell. Valleys with a barrier of under 15 meV between them count as one.", "These bands leave out spin–orbit coupling, which our DFT code can't give with the PAW files that we made to hold 4f in the core. It would change the coefficient wherever it splits or moves a band's edge. In VASP's r²SCAN, the bands have a gap of 5.10 eV with it, and a gap of 5.12 eV without.", "The values without an axis are for grains of all orientations side by side. It can conduct under 5% as well along c as it does at best, so the coefficient there is of little use."]}, "run_times": {"this_property": ["Our DFT code, r²SCAN single point with band energies, 3 runs (6 atoms, 108 k-points): from 5 s (bands at 10 k-points) to 7 s (bands at 79 k-points) on 4 vCPUs (AMD EPYC), summing to 18 s.", "Gaussian-process model of a hybrid's correction to the bands, 3 runs: 1 to 2 s each on 4 vCPUs (AMD EPYC), summing to 4 s.", "Our DFT code, HSE06 single point with band energies, 2 runs (6 atoms, 64 k-points, light settings): 72 s (bands at 20 k-points) and 98 s (bands at 28 k-points) on 16 vCPUs (AMD EPYC).", "BoltzTraP2, band interpolation and Boltzmann transport (6 atoms, 4 bands, 113 irreducible k-points): 6 s on 4 vCPUs (AMD EPYC).", "BoltzTraP2, band interpolation and search for valleys (6 atoms, 4 bands, 113 irreducible k-points): 3 s on 4 vCPUs (AMD EPYC).", "Together these used 47 vCPU-minutes."]}}